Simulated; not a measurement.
{"formula": "ScFeGa5", "space_group": "P4/mmm", "property": "magnetic moments under pressure", "method": {"name": "r²SCAN, from cells of slightly less and more volume with the shape and atoms relaxed, at 0 K", "program": "dft", "known_error": "In our tests of r²SCAN on three strongly magnetic metals, the net moment's fall with pressure was within 12% of the measured one in two of them, but three times too small in YFe₂, and in 29 crystals whose d ln m/d ln V was 1 or more, another meta-GGA found no magnetic order in half, and typically differed by a factor of two in the rest."}, "notes": ["The remaining notes are on the crystal's structure and ground state.", "r²SCAN can give a metal moments that are too large, or that the real one lacks, and can choose the wrong order."], "values": {"log_moment_slope_with_log_volume": 1.61, "hydrostatic_bulk_modulus_GPa": 90.4}, "structure": {"cell": {"a": 4.131, "c": 6.645}, "sites": [["Sc", "1a", 0, 0, 0], ["Fe", "1b", 0, 0, 0.5], ["Ga", "1c", 0.5, 0.5, 0], ["Ga", "4i", 0, 0.5, 0.302]], "relaxed_in": "r²SCAN", "starting_structure": "a calculated one from the Materials Project"}, "ground_state": {"method": "r²SCAN", "program": "dft", "energy_above_hull_meV_per_atom": 0, "magnetic_order": "antiferromagnetic"}, "notes_on_the_results": {"notes": ["With 2% less and more volume (steps of 0.02 in ln V), and the shape and atoms relaxed, in the same magnetic order, the pressure changes by +1.90 and −1.72 GPa, which is a bulk modulus of 90.4 GPa. Each 1% of volume changes a by 0.37% and c by 0.26%.", "The integral of the spin density's size, which is 0.38 μB per atom, changes by −3.26% when squeezed and by +3.18% when stretched, so d ln m/d ln V is 1.61."]}, "run_times": {"this_property": ["r²SCAN relaxation in a fixed cell, 5 runs (14 atoms, 392 k-points, spin-polarised): from 22 s (1 step) to 50 s (3 steps) on 16 vCPUs (AMD EPYC), summing to 2.7 min."]}}